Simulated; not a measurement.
{"formula": "Ba2AuAl2", "space_group": "C2/c", "property": "electric field gradients and quadrupole couplings", "method": {"name": "r²SCAN", "program": "dft", "known_error": "These runs use's own PAW data, which differ from the ground state's."}, "notes": ["The gradients are for atoms at rest. Vzz is the tensor's principal value of largest size. A coupling is the size of eQVzz/h, for the isotope's tabulated quadrupole moment Q (Stone, IAEA, INDC(NDS)-0833, 2021).", "Spin–orbit coupling is left out, which can move the gradients at and beside Au. In our tests it moved some heavy elements' by next to nothing, and Bi's in Bi₂Se₃ by over half."], "caution": "Some of these results are doubtful; see the notes after them.", "values": {"sites": {"Ba": {"Vzz_1e21_V_per_m2": 12.6, "asymmetry": 0.74, "isotope": "137Ba", "quadrupole_coupling_size_MHz": 71.8, "highest_NQR_line_MHz": 39.0}, "Au": {"Vzz_1e21_V_per_m2": 21.4, "asymmetry": 0.88, "Vzz_axis": "at 79° to its shortest bond (to Al)", "isotope": "197Au", "quadrupole_coupling_size_MHz": 283, "highest_NQR_line_MHz": 159}, "Al": {"Vzz_1e21_V_per_m2": 1.94, "asymmetry": 0.53, "isotope": "27Al", "quadrupole_coupling_size_MHz": 6.86, "highest_NQR_line_MHz": 1.96}}}, "structure": {"cell": {"a": 11.666, "b": 7.608, "c": 7.638, "beta": 114.05}, "sites": [["Ba", "8f", 0.1898, 0.0076, 0.4727], ["Au", "4e", 0, 0.6502, 0.25], ["Al", "8f", 0.0444, 0.3494, 0.1092]], "relaxed_in": "r²SCAN", "starting_structure": "a calculated one from the Alexandria database"}, "ground_state": {"method": "r²SCAN", "program": "dft", "energy_above_hull_meV_per_atom": 100, "magnetic_order": "none"}, "notes_on_the_results": {"notes": ["By Löwdin's projections in the DFT code, Au's d orbitals hold 9.61 electrons, and dxy + dx²−y² − (dxz + dyz)/2 − dz² is −0.08, with z along the axis of Vzz. These counts move charge from anions to cations, so they compare only between sites with like neighbours, and to about 0.03 electron. A positive imbalance makes Vzz more positive, but uneven p orbitals, which aren't counted, often outweigh it.", "The gradient at Au is less sure than the known error says. Those of linear gold(I) were 11 to 38% too small, and those of square-planar gold(III) up to 1.9 mm/s off, most of all where the measured one is near zero.", "At Ba and Al, a coarser mesh of k-points may change the gradient by up to a quarter, or by 0.04 × 10²¹ V/m² where it is small.", "Where the asymmetry is near 1, Vzz's sign and axis say little.", "The remaining notes are on the crystal's structure and ground state.", "Started from a learned potential's guess instead, DFT relaxes the crystal into another form, with space group C2/c and 31.34 Å³ per atom, which is 4 meV per atom lower."]}, "run_times": {"this_property": ["r²SCAN single point with electric field gradients (10 atoms, 1,296 k-points): 77 s on 16 vCPUs (Intel Xeon).", "r²SCAN single point with electric field gradients on a coarser k-mesh as a check (10 atoms, 648 k-points): 2.1 min on 4 vCPUs (Intel Xeon).", "r²SCAN single point (10 atoms, 294 k-points): 27 s on 16 vCPUs (Intel Xeon).", "Together these used 36 vCPU-minutes."]}}